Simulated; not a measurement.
{"material": "amorphous B₂O₃ on monolayer MoSe₂", "family": "amorphous insulators on monolayer channels", "design": {"channel": "MoSe2", "host": "B", "guest": null, "share": 0.2, "nitrogen": 0}, "what": "one periodic stack of amorphous B₂O₃ and monolayer MoSe₂, with two interfaces", "formula": "Mo12B62H8O97Se24", "method": "A stack is periodic, with one perfect trigonal prismatic sheet of 12 formula units between the two faces of a film of the insulator. The film was melted and quenched alone by the learned potential PET-MAD, with every mass set to 25 u, and four hydrogens on each face, which extra anions balance (two H₂O in an oxide). Restraints kept it within 21 Å, the anions apart, and each hydrogen on an anion near its face. That potential, with D3's dispersion, laid the sheet on the film and set the stack's height. Then r²SCAN+rVV10 relaxed its atoms for up to about eight steps at Γ, and r²SCAN at one other k-point lined up the sheet and the film's middle by the potentials at their atoms. The insulator's edges are medians over 6 cells of the glass alone, which PET-MAD quenched and r²SCAN relaxed. They are from PBE0 with 1/ε∞ of exact exchange, in one snapshot of PET-MAD's zero-point and 300 K vibrations. The sheet is cut from the 2H crystal, as r²SCAN+rVV10 relaxes that. Its edges are the free sheet's in HSE06, each moved as spin–orbit coupling moves r²SCAN's. The code is our DFT code, but for the crystal, the spin–orbit shifts and the glass's ε∞, which are VASP's.", "check_against_measurements": {"summary": "This method failed its check, against 20 barriers for holes by photoemission on MoS₂ and WS₂ of one or more layers. A change of insulator was 1.31 eV off (root mean square), where 0.5 was allowed and predicting no change gives 1.28. The values were 1.0 eV off, and the worst, one each of TiO₂ and ZnO, 2.5 eV. Three changes of channel on silica were 0.95 eV off, against 0.57. Six conduction edges by internal photoemission were from 0.4 eV too low to 1.4 eV too high. These figures are from before hydrogen was tethered to the anions in the melt. The channel's gap, which the barrier for electrons subtracts, is unchecked, as are the density, the permittivity and the bonds.", "properties": {}}, "caveats": ["The barriers rest on the dipoles of the film's faces, which the potential and the assumed amount of hydrogen set, and the standard errors leave that out. The potential feels no long-range field, and nothing keeps a film unpolarised. So a stack's barriers are for the film's middle, between faces whose own can differ by 2 eV. An insulator that is grown on a sheet may meet it quite differently, and its screening of the sheet's gap isn't included.", "A stack has a gap if r²SCAN gives it over 0.3 eV at its one k-point. The others are averaged in, and the mean is unsound if they are the majority.", "By our own rule, a cell is partly crystallised if its cations' strongest Bragg peak is over half a perfect crystal's. Glassy ones have 0.15 to 0.4 of it, and some lie between.", "The hybrid's gaps of these glasses can miss those of real films by about 2 eV either way. Silica's is 9.9 eV against a measured 8.9 (Afanas'ev and Stesmans, 2000).", "The quick quench leaves defects in some films, such as molecules of water, or silicon with under four anions."], "this_stack": {"electron_barrier_ev": 3.297, "hole_barrier_ev": 5.287, "r2scan_gap_at_one_k_point_ev": 2.007}, "mean_of_all_stacks": {"electron_barrier_ev": 3.11, "hole_barrier_ev": 5.475, "percent_with_a_gap": 100.0}, "partly_crystallised": false, "strongest_bragg_peak_of_the_cations": 0.138, "closest_pair_across_without_hydrogen": {"atoms": "Se–O", "angstrom": 3.13}, "hydrogens_on_no_anion": 0, "oxygens_with_two_or_more_hydrogens": 1, "quench_ps": 14.4, "structure_from_learned_potential": {"lattice_angstrom": [[11.46, 0.0, 0.0], [-5.73, 9.924, 0.0], [0.0, 0.0, 28.339]], "sites_fractional": [["Mo", 0.1692, 0.6652, 0.0592], ["Se", 0.8356, 0.3309, 0.001], ["Se", 0.8362, 0.3337, 0.117], ["Mo", 0.3356, 0.999, 0.0599], ["Se", 0.0024, 0.6655, 0.001], ["Se", 0.0018, 0.6639, 0.1171], ["Mo", 0.1696, 0.1649, 0.0598], ["Se", 0.8367, 0.8321, 0.001], ["Se", 0.8354, 0.8315, 0.118], ["Mo", 0.3362, 0.4985, 0.0593], ["Se", 0.0031, 0.1648, 0.0012], ["Se", 0.0022, 0.1653, 0.118], ["Mo", 0.5026, 0.8313, 0.059], ["Se", 0.1691, 0.4985, 0.0008], ["Se", 0.1695, 0.4987, 0.1178], ["Mo", 0.5026, 0.3318, 0.0596], ["Se", 0.1694, 0.9984, 0.0014], ["Se", 0.1686, 0.9984, 0.1184], ["Mo", 0.6697, 0.6653, 0.0591], ["Se", 0.3359, 0.3312, 0.0013], ["Se", 0.336, 0.3326, 0.1179], ["Mo", 0.8363, 0.9979, 0.0596], ["Se", 0.5027, 0.6647, 0.0006], ["Se", 0.5032, 0.6651, 0.1172], ["Mo", 0.6688, 0.1651, 0.0596], ["Se", 0.3356, 0.8328, 0.0012], ["Se", 0.3365, 0.8315, 0.1173], ["Mo", 0.8354, 0.4987, 0.0587], ["Se", 0.5023, 0.1648, 0.0013], ["Se", 0.5029, 0.1657, 0.1183], ["Mo", 0.0028, 0.832, 0.0597], ["Se", 0.6689, 0.4982, 0.0006], ["Se", 0.6697, 0.4993, 0.1177], ["Mo", 0.0028, 0.3318, 0.0594], ["Se", 0.6698, 0.9988, 0.0008], ["Se", 0.6689, 0.9976, 0.1175], ["O", 0.6415, 0.879, 0.8091], ["O", 0.8178, 0.1869, 0.7612], ["B", 0.6623, 0.7748, 0.7959], ["O", 0.401, 0.7167, 0.2206], ["B", 0.3621, 0.0568, 0.4994], ["B", 0.4415, 0.9465, 0.3468], ["O", 0.1387, 0.4525, 0.3595], ["B", 0.1463, 0.7247, 0.4825], ["B", 0.9736, 0.9954, 0.5403], ["B", 0.6169, 0.3135, 0.7672], ["O", 0.4899, 0.5414, 0.3863], ["B", 0.7129, 0.2193, 0.2259], ["B", 0.6389, 0.4173, 0.5393], ["O", 0.1125, 0.0986, 0.6857], ["O", 0.1813, 0.7923, 0.2189], ["O", 0.0728, 0.7555, 0.5131], ["O", 0.6763, 0.5392, 0.5596], ["B", 0.8274, 0.0205, 0.6719], ["O", 0.5868, 0.7669, 0.413], ["O", 0.6547, 0.6189, 0.4459], ["O", 0.7505, 0.3539, 0.7706], ["O", 0.7059, 0.9978, 0.4291], ["B", 0.232, 0.8212, 0.8882], ["B", 0.5229, 0.6587, 0.6318], ["O", 0.4139, 0.4003, 0.5871], ["O", 0.6874, 0.0607, 0.8587], ["O", 0.3191, 0.6091, 0.8297], ["B", 0.5168, 0.8341, 0.2291], ["O", 0.2454, 0.0616, 0.501], ["O", 0.4743, 0.3107, 0.2705], ["O", 0.5069, 0.3312, 0.5273], ["O", 0.3238, 0.9554, 0.8873], ["O", 0.9517, 0.7241, 0.2287], ["B", 0.1069, 0.3558, 0.5769], ["O", 0.9518, 0.44, 0.5108], ["O", 0.7945, 0.8377, 0.2872], ["O", 0.1679, 0.6209, 0.492], ["O", 0.0509, 0.8882, 0.6508], ["O", 0.7413, 0.005, 0.708], ["O", 0.5118, 0.954, 0.2316], ["O", 0.5862, 0.6492, 0.3123], ["B", 0.4621, 0.6587, 0.7458], ["O", 0.2282, 0.6698, 0.3898], ["B", 0.8241, 0.2959, 0.7831], ["B", 0.0673, 0.527, 0.278], ["O", 0.8537, 0.4854, 0.9097], ["O", 0.7924, 0.7041, 0.3499], ["B", 0.0521, 0.6933, 0.2294], ["O", 0.1343, 0.422, 0.7918], ["O", 0.6338, 0.8343, 0.2334], ["B", 0.1608, 0.9777, 0.7997], ["O", 0.2751, 0.0657, 0.8237], ["B", 0.048, 0.4297, 0.8234], ["O", 0.5664, 0.2153, 0.3941], ["O", 0.1335, 0.0067, 0.7562], ["O", 0.0277, 0.565, 0.2383], ["B", 0.3997, 0.3376, 0.5451], ["O", 0.4691, 0.9271, 0.6723], ["O", 0.9295, 0.1237, 0.4026], ["B", 0.7173, 0.0914, 0.7336], ["O", 0.3971, 0.4303, 0.3153], ["B", 0.8048, 0.1096, 0.4065], ["O", 0.9142, 0.8133, 0.8819], ["O", 0.0441, 0.3984, 0.2821], ["O", 0.9781, 0.2517, 0.5742], ["B", 0.2682, 0.5198, 0.7919], ["B", 0.7207, 0.7317, 0.3154], ["B", 0.9282, 0.6142, 0.608], ["O", 0.5379, 0.2796, 0.8066], ["O", 0.7608, 0.7596, 0.8181], ["O", 0.2306, 0.9324, 0.5983], ["O", 0.7684, 0.1993, 0.3896], ["B", 0.9233, 0.7644, 0.3572], ["O", 0.4466, 0.75, 0.7203], ["O", 0.5459, 0.785, 0.6437], ["O", 0.1467, 0.1654, 0.3909], ["B", 0.0886, 0.507, 0.5178], ["O", 0.4417, 0.1884, 0.8805], ["B", 0.1649, 0.5825, 0.3546], ["O", 0.0659, 0.858, 0.8188], ["O", 0.7292, 0.3787, 0.5272], ["O", 0.871, 0.7112, 0.4775], ["B", 0.3912, 0.3105, 0.306], ["B", 0.075, 0.3597, 0.324], ["O", 0.9136, 0.3554, 0.8198], ["B", 0.4034, 0.7582, 0.5561], ["B", 0.8242, 0.8351, 0.8569], ["O", 0.3526, 0.1938, 0.4133], ["O", 0.9016, 0.4992, 0.5848], ["B", 0.0253, 0.8157, 0.8642], ["O", 0.0984, 0.5229, 0.86], ["O", 0.4549, 0.1085, 0.4642], ["O", 0.4209, 0.0829, 0.263], ["O", 0.0604, 0.7082, 0.6151], ["O", 0.7804, 0.8546, 0.4625], ["B", 0.492, 0.5415, 0.3385], ["B", 0.5753, 0.6421, 0.416], ["O", 0.1528, 0.4655, 0.5476], ["O", 0.8679, 0.0086, 0.2322], ["B", 0.3109, 0.9062, 0.5702], ["B", 0.1986, 0.1469, 0.5101], ["B", 0.4894, 0.0271, 0.7024], ["B", 0.4404, 0.9736, 0.2656], ["B", 0.6911, 0.8743, 0.4362], ["B", 0.3443, 0.0671, 0.8632], ["O", 0.3692, 0.9097, 0.387], ["O", 0.7924, 0.1871, 0.2104], ["O", 0.6031, 0.42, 0.8738], ["O", 0.3271, 0.7952, 0.5788], ["B", 0.2324, 0.6205, 0.8599], ["B", 0.1141, 0.8438, 0.6219], ["B", 0.4899, 0.8205, 0.6789], ["O", 0.319, 0.2151, 0.7266], ["O", 0.5566, 0.3028, 0.7249], ["O", 0.8533, 0.1156, 0.6381], ["B", 0.6352, 0.1537, 0.3793], ["O", 0.0629, 0.0997, 0.5129], ["O", 0.3893, 0.8896, 0.3038], ["O", 0.8986, 0.0143, 0.5738], ["O", 0.3907, 0.5561, 0.6337], ["B", 0.0148, 0.9746, 0.6685], ["O", 0.4033, 0.0771, 0.7009], ["B", 0.9128, 0.128, 0.595], ["B", 0.1902, 0.1079, 0.7231], ["O", 0.5938, 0.0826, 0.7344], ["B", 0.5064, 0.2161, 0.2587], ["O", 0.0967, 0.7758, 0.892], ["O", 0.3113, 0.1981, 0.3312], ["B", 0.7638, 0.8971, 0.2503], ["O", 0.0429, 0.8137, 0.3661], ["O", 0.6386, 0.2671, 0.2418], ["O", 0.3486, 0.5366, 0.7552], ["O", 0.5734, 0.0488, 0.3473], ["B", 0.3318, 0.4372, 0.6097], ["B", 0.9729, 0.7859, 0.5086], ["O", 0.1947, 0.3553, 0.6092], ["O", 0.0418, 0.2303, 0.331], ["O", 0.9631, 0.8711, 0.5396], ["O", 0.8828, 0.9393, 0.6707], ["B", 0.2704, 0.1878, 0.3777], ["B", 0.7676, 0.7286, 0.4636], ["O", 0.385, 0.9861, 0.5337], ["B", 0.7087, 0.6032, 0.6023], ["O", 0.2798, 0.2794, 0.5216], ["O", 0.2128, 0.8125, 0.4468], ["O", 0.1258, 0.6189, 0.3138], ["B", 0.266, 0.7953, 0.4062], ["O", 0.5829, 0.6824, 0.7636], ["O", 0.7975, 0.933, 0.8726], ["O", 0.8285, 0.6371, 0.6236], ["B", 0.5284, 0.2968, 0.8532], ["B", 0.4269, 0.1998, 0.718], ["O", 0.2804, 0.7339, 0.8867], ["B", 0.4562, 0.1714, 0.4233], ["B", 0.8605, 0.44, 0.5414], ["O", 0.6307, 0.6448, 0.6238], ["B", 0.0409, 0.1756, 0.3744], ["B", 0.7094, 0.9588, 0.847], ["O", 0.4752, 0.7219, 0.5367], ["H", 0.1852, 0.8753, 0.21], ["H", 0.8647, 0.6475, 0.2353], ["H", 0.8438, 0.0705, 0.2174], ["H", 0.3246, 0.7309, 0.2186], ["H", 0.7919, 0.4737, 0.8846], ["H", 0.9377, 0.5078, 0.8946], ["H", 0.7428, 0.1151, 0.8844], ["H", 0.5895, 0.4169, 0.9075]]}, "structure_after_r2scan": {"lattice_angstrom": [[11.46, 0.0, 0.0], [-5.73, 9.924, 0.0], [0.0, 0.0, 28.339]], "sites_fractional": [["Mo", 0.1346, 0.666, 0.0502], ["Se", 0.8011, 0.3315, 0.9914], ["Se", 0.8026, 0.335, 0.1084], ["Mo", 0.3019, 0.9999, 0.0509], ["Se", 0.9689, 0.6676, 0.9913], ["Se", 0.9676, 0.6653, 0.1084], ["Mo", 0.1347, 0.166, 0.0505], ["Se", 0.8017, 0.8329, 0.9918], ["Se", 0.8012, 0.8324, 0.1092], ["Mo", 0.3015, 0.4996, 0.0503], ["Se", 0.9682, 0.1655, 0.9917], ["Se", 0.9678, 0.1663, 0.1091], ["Mo", 0.4685, 0.8328, 0.0503], ["Se", 0.1348, 0.4995, 0.9915], ["Se", 0.1343, 0.499, 0.1088], ["Mo", 0.4683, 0.3327, 0.0506], ["Se", 0.1359, 0.9999, 0.9918], ["Se", 0.1345, 0.9992, 0.1093], ["Mo", 0.635, 0.6662, 0.0502], ["Se", 0.3016, 0.3324, 0.9918], ["Se", 0.3015, 0.3332, 0.1091], ["Mo", 0.8015, 0.9991, 0.0505], ["Se", 0.4682, 0.6662, 0.9915], ["Se", 0.4686, 0.6659, 0.1087], ["Mo", 0.6353, 0.1661, 0.0508], ["Se", 0.3016, 0.8336, 0.9922], ["Se", 0.3013, 0.8322, 0.109], ["Mo", 0.8019, 0.4998, 0.0494], ["Se", 0.4686, 0.166, 0.9923], ["Se", 0.4691, 0.1666, 0.1096], ["Mo", 0.9683, 0.833, 0.0503], ["Se", 0.634, 0.4989, 0.9913], ["Se", 0.636, 0.4999, 0.1088], ["Mo", 0.9681, 0.3326, 0.0501], ["Se", 0.6354, 0.9997, 0.9917], ["Se", 0.6346, 0.9986, 0.1093], ["O", 0.6566, 0.8995, 0.8095], ["O", 0.8521, 0.1903, 0.7694], ["B", 0.69, 0.804, 0.7962], ["O", 0.3041, 0.6628, 0.2109], ["B", 0.374, 0.0344, 0.5222], ["B", 0.4527, 0.96, 0.3547], ["O", 0.1391, 0.4503, 0.367], ["B", 0.1542, 0.717, 0.4864], ["B", 0.0093, 0.9928, 0.5509], ["B", 0.675, 0.3396, 0.7617], ["O", 0.488, 0.5217, 0.3991], ["B", 0.6769, 0.2249, 0.2268], ["B", 0.678, 0.4362, 0.5275], ["O", 0.1618, 0.0733, 0.6704], ["O", 0.1032, 0.7314, 0.2225], ["O", 0.0793, 0.7418, 0.5187], ["O", 0.7271, 0.5619, 0.5467], ["B", 0.8801, 0.0261, 0.6852], ["O", 0.5919, 0.7558, 0.4148], ["O", 0.6884, 0.6276, 0.4435], ["O", 0.8045, 0.3674, 0.7552], ["O", 0.6973, 0.9876, 0.4266], ["B", 0.2649, 0.8719, 0.8795], ["B", 0.5881, 0.6901, 0.6265], ["O", 0.4697, 0.4284, 0.5823], ["O", 0.6763, 0.0675, 0.8614], ["O", 0.3574, 0.6592, 0.8183], ["B", 0.4201, 0.7725, 0.2243], ["O", 0.2835, 0.0696, 0.537], ["O", 0.444, 0.2819, 0.2933], ["O", 0.5433, 0.3583, 0.5166], ["O", 0.3509, 0.007, 0.8869], ["O", 0.8682, 0.6441, 0.225], ["B", 0.1573, 0.3679, 0.5824], ["O", 0.9802, 0.4243, 0.5095], ["O", 0.7044, 0.7846, 0.2827], ["O", 0.1885, 0.6218, 0.4962], ["O", 0.0426, 0.8343, 0.6582], ["O", 0.7814, 0.0086, 0.7166], ["O", 0.424, 0.8959, 0.2296], ["O", 0.5109, 0.5985, 0.3189], ["B", 0.5025, 0.6841, 0.7409], ["O", 0.2368, 0.6772, 0.3877], ["B", 0.8688, 0.3142, 0.7805], ["B", 0.0306, 0.4932, 0.2872], ["O", 0.8349, 0.497, 0.8944], ["O", 0.7305, 0.6442, 0.3362], ["B", 0.9768, 0.6289, 0.2335], ["O", 0.1732, 0.4577, 0.7869], ["O", 0.5313, 0.7617, 0.2318], ["B", 0.2137, 0.0363, 0.796], ["O", 0.3443, 0.0953, 0.8107], ["B", 0.0882, 0.4701, 0.8182], ["O", 0.5434, 0.2085, 0.4139], ["O", 0.1814, 0.0391, 0.75], ["O", 0.9626, 0.5106, 0.2511], ["B", 0.4409, 0.3595, 0.5407], ["O", 0.5351, 0.9603, 0.6662], ["O", 0.9286, 0.1521, 0.4205], ["B", 0.7554, 0.0972, 0.7399], ["O", 0.3462, 0.3765, 0.3411], ["B", 0.7971, 0.1183, 0.4183], ["O", 0.9427, 0.8575, 0.8832], ["O", 0.0145, 0.3679, 0.2953], ["O", 0.0338, 0.2565, 0.5856], ["B", 0.3061, 0.557, 0.785], ["B", 0.6445, 0.6777, 0.3112], ["B", 0.9324, 0.5704, 0.6096], ["O", 0.6245, 0.3188, 0.8062], ["O", 0.7916, 0.7972, 0.8194], ["O", 0.2405, 0.8824, 0.6148], ["O", 0.7532, 0.2075, 0.4088], ["B", 0.8617, 0.7163, 0.3418], ["O", 0.491, 0.7724, 0.7122], ["O", 0.6097, 0.8152, 0.639], ["O", 0.1291, 0.1489, 0.4115], ["B", 0.1155, 0.5007, 0.5193], ["O", 0.4811, 0.2382, 0.8721], ["B", 0.1614, 0.5774, 0.3573], ["O", 0.1071, 0.9738, 0.8263], ["O", 0.7594, 0.3848, 0.5172], ["O", 0.9089, 0.737, 0.4721], ["B", 0.3574, 0.2668, 0.3295], ["B", 0.0653, 0.3455, 0.3361], ["O", 0.9544, 0.3872, 0.8161], ["B", 0.4131, 0.7237, 0.562], ["B", 0.8467, 0.8723, 0.8594], ["O", 0.3171, 0.1441, 0.4383], ["O", 0.9112, 0.4619, 0.5832], ["B", 0.0618, 0.8855, 0.8633], ["O", 0.1393, 0.5734, 0.851], ["O", 0.4511, 0.0816, 0.4828], ["O", 0.4081, 0.0664, 0.2708], ["O", 0.0623, 0.6588, 0.6226], ["O", 0.8016, 0.8654, 0.4559], ["B", 0.4489, 0.5009, 0.3531], ["B", 0.5881, 0.6348, 0.4198], ["O", 0.1853, 0.4666, 0.5494], ["O", 0.7479, 0.9687, 0.2382], ["B", 0.3211, 0.8615, 0.5852], ["B", 0.2329, 0.1515, 0.5247], ["B", 0.5444, 0.0515, 0.6989], ["B", 0.4172, 0.9508, 0.2707], ["B", 0.6981, 0.8712, 0.4335], ["B", 0.3931, 0.1121, 0.8567], ["O", 0.3769, 0.9157, 0.3947], ["O", 0.7425, 0.185, 0.2054], ["O", 0.5993, 0.4723, 0.8547], ["O", 0.3399, 0.751, 0.5909], ["B", 0.2714, 0.6739, 0.8482], ["B", 0.1157, 0.7932, 0.6326], ["B", 0.5481, 0.8488, 0.6731], ["O", 0.3608, 0.2323, 0.7114], ["O", 0.5966, 0.3295, 0.7238], ["O", 0.9251, 0.1312, 0.6538], ["B", 0.6229, 0.1635, 0.3948], ["O", 0.0965, 0.0949, 0.5219], ["O", 0.4129, 0.8912, 0.3129], ["O", 0.9584, 0.02, 0.5904], ["O", 0.4617, 0.5809, 0.6357], ["B", 0.0437, 0.9489, 0.671], ["O", 0.461, 0.1037, 0.6948], ["B", 0.9767, 0.138, 0.6098], ["B", 0.2375, 0.1165, 0.7103], ["O", 0.6358, 0.0956, 0.7353], ["B", 0.4825, 0.2009, 0.2723], ["O", 0.1286, 0.8213, 0.879], ["O", 0.2911, 0.1524, 0.3553], ["B", 0.658, 0.8418, 0.2496], ["O", 0.9817, 0.7792, 0.3505], ["O", 0.609, 0.2702, 0.2498], ["O", 0.3874, 0.5626, 0.7498], ["O", 0.5737, 0.0773, 0.3565], ["B", 0.3948, 0.4652, 0.6098], ["B", 0.9896, 0.7857, 0.5105], ["O", 0.2579, 0.3875, 0.6127], ["O", 0.0418, 0.2207, 0.3473], ["O", 0.9729, 0.8613, 0.5441], ["O", 0.9258, 0.9375, 0.6867], ["B", 0.2453, 0.1505, 0.4007], ["B", 0.7994, 0.7445, 0.4584], ["O", 0.3904, 0.9424, 0.5483], ["B", 0.7453, 0.6091, 0.5923], ["O", 0.3113, 0.2882, 0.5242], ["O", 0.2053, 0.8009, 0.4487], ["O", 0.1079, 0.5991, 0.3171], ["B", 0.2708, 0.7952, 0.409], ["O", 0.6205, 0.7124, 0.7622], ["O", 0.804, 0.9572, 0.876], ["O", 0.8307, 0.594, 0.6219], ["B", 0.5679, 0.3438, 0.8437], ["B", 0.475, 0.2236, 0.7112], ["O", 0.3204, 0.7925, 0.872], ["B", 0.4369, 0.1452, 0.4443], ["B", 0.8827, 0.4239, 0.5369], ["O", 0.6918, 0.6836, 0.6076], ["B", 0.0353, 0.1754, 0.3927], ["B", 0.7127, 0.9759, 0.8496], ["O", 0.4858, 0.6966, 0.5385], ["H", 0.1042, 0.8094, 0.2093], ["H", 0.7829, 0.5639, 0.2304], ["H", 0.7253, 0.0232, 0.218], ["H", 0.2317, 0.6838, 0.2092], ["H", 0.7929, 0.5329, 0.8742], ["H", 0.9302, 0.5552, 0.8897], ["H", 0.7207, 0.1187, 0.8893], ["H", 0.5584, 0.4757, 0.884]]}, "definitions": "The barrier for holes is the channel's valence edge less the insulator's, and that for electrons is the insulator's conduction edge less the channel's. By our own rule, the glass's valence edge passes over one filled level for every 20 anions, which in oxides usually puts it 0.2 to 0.7 eV under the highest, and with nitrogen can put it further. Its conduction edge passes over up to as many empty levels that are spread over fewer than ten atoms.", "run_times": ["r²SCAN and HSE06 on the channel in our DFT code, 2 runs (3 to 12 atoms): 10 to 58 s each on 16 vCPUs (AMD EPYC).", "melt, quench and vibrations of the glass with PET-MAD, 6 runs (130 atoms): 1,594 to 1,760 s each on 4 vCPUs (Intel Xeon).", "r²SCAN relaxation of the glass in our DFT code, 6 runs (130 atoms): 505 to 1,236 s each on 16 vCPUs (AMD EPYC, Intel Xeon).", "levels of the glass in our DFT code, once with HSE06 and twice with dielectric-dependent PBE0, 6 runs (130 atoms): 222 to 370 s each on 16 vCPUs (AMD EPYC, Intel Xeon).", "melt and quench of the film with PET-MAD, 16 runs (167 atoms): 1,559 to 3,298 s each on 4 vCPUs (AMD EPYC, Intel Xeon).", "relaxation of the sheet on the film with PET-MAD and D3, 16 runs (203 atoms): 794 to 1,612 s each on 4 vCPUs (AMD EPYC).", "r²SCAN+rVV10 relaxation of the stack in our DFT code, 16 runs (203 atoms): 76 to 154 s each on 16 vCPUs (AMD EPYC, Intel Xeon)."]}